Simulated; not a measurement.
{"formula": "Gd2H2BrCl3", "space_group": "P3m1", "property": "band gap", "method": {"name": "HSE06, without phonons or spin–orbit coupling", "program": "dft", "known_error": "In our tests on ten ionic halides to which it gave 4 to 6 eV, HSE06 was 1.1 to 2.6 eV narrower than the measured band gap."}, "notes": ["Whether the gap is direct is judged in the zone of the magnetic cell, which is twice as large as the crystal's primitive cell and folds its bands.", "HSE06 with spin–orbit coupling isn't set up here for magnets.", "The remaining notes are on the crystal's structure and ground state.", "r²SCAN+rVV10 can choose the wrong magnetic order, or give one to a crystal that really has none."], "structure": {"cell": {"a": 3.803, "c": 13.188}, "sites": [["Gd", "1a", 0, 0, 0], ["Gd", "1a", 0, 0, 0.4876], ["H", "1b", "1/3", "2/3", 0.4877], ["H", "1c", "2/3", "1/3", 0.9985], ["Br", "1b", "1/3", "2/3", 0.8525], ["Cl", "1b", "1/3", "2/3", 0.1321], ["Cl", "1c", "2/3", "1/3", 0.3548], ["Cl", "1c", "2/3", "1/3", 0.6205]], "relaxed_in": "r²SCAN+rVV10", "starting_structure": "a calculated one from the Open Quantum Materials Database"}, "values": {"band_gap_eV": 5.1, "gap_type": "direct", "least_direct_gap_eV": 5.1, "band_gap_with_spin_orbit_eV": null}, "ground_state": {"method": "r²SCAN+rVV10", "program": "dft", "energy_above_hull_meV_per_atom": 0, "band_gap_eV": 3.51, "magnetic_order": "antiferromagnetic"}, "run_times": {"this_property": ["HSE06 single point with band energies (16 atoms, 18 k-points, bands at 8 k-points, spin-polarised): 58 s on 16 vCPUs (Intel Xeon)."]}}